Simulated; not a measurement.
{"material": "amorphous Ga₂₃Se₇₀Te₇", "nominal_atomic_percent": {"Ga": 23.0, "Se": 70.0, "Te": 7.0}, "how_its_cells_were_made": "A learned potential (a NEP) cooled 6 melts of about 100 atoms (starting temperature 1200 K) at 0.7 K/ps, under 0.3 GPa, and another, PET-MAD, annealed them. VASP, in r²SCAN+rVV10 without spin, then relaxed each glass's atoms and volume at 0 K. The melts were cooled under a load, which was chosen to bring six trial glasses near their measured densities. So fast a quench leaves more disorder than a real glass has, and the composition may really crystallise or unmix.", "cell": "Number 3 of 6. One cell's values scatter about the glass's.", "atoms_in_the_cell": {"Ga": 22, "Se": 68, "Te": 7}, "structure": {"method": "A learned potential's quench, last relaxed in r²SCAN+rVV10 by our DFT code.", "cubic_cell_side_angstrom": 13.94, "positions_angstrom": {"Ga": [[1.15, 12.79, 9.85], [2.78, 7.82, 1.63], [13.63, 6.81, 3.26], [4.76, 10.85, 9.99], [1.87, 5.76, 9.3], [2.53, 13.79, 3.8], [13.53, 13.29, 6.32], [5.38, 13.51, 0.86], [12.42, 0.37, 13.79], [2.58, 8.12, 12.1], [13.13, 7.04, 6.83], [1.28, 9.42, 8.84], [11.44, 11.21, 0.66], [4.23, 10.55, 3.03], [6.99, 2.09, 9.28], [6.33, 2.38, 13.64], [0.41, 6.21, 12.87], [6.81, 12.8, 7.8], [4.85, 10.34, 13.39], [3.87, 2.53, 2.05], [9.85, 9.01, 13.22], [2.13, 11.45, 5.93]], "Se": [[8.05, 3.6, 12.47], [11.31, 6.02, 3.1], [6.44, 10.58, 11.65], [0.34, 8.57, 12.75], [9.15, 3.43, 4.43], [5.98, 3.92, 6.35], [11.35, 5.35, 7.48], [2.76, 11.45, 12.93], [7.55, 6.15, 8.47], [9.74, 11.33, 12.92], [8.52, 0.75, 10.88], [13.82, 10.87, 10.04], [12.01, 0.0, 11.43], [1.14, 5.97, 1.42], [5.48, 10.83, 7.73], [5.9, 0.27, 12.58], [2.62, 2.23, 8.91], [3.75, 6.95, 3.66], [1.72, 13.31, 7.49], [12.08, 8.83, 5.65], [0.37, 5.58, 5.3], [9.75, 3.62, 0.21], [3.4, 8.83, 9.97], [0.15, 0.88, 10.65], [0.79, 3.77, 8.67], [9.38, 6.71, 7.16], [13.47, 12.37, 0.69], [0.51, 12.38, 4.25], [2.35, 1.84, 5.16], [5.52, 0.81, 7.96], [13.94, 7.33, 9.1], [13.61, 9.1, 3.86], [10.39, 1.91, 9.87], [1.99, 9.25, 6.59], [9.56, 9.9, 3.34], [3.06, 0.28, 1.46], [10.44, 7.73, 11.23], [2.17, 10.11, 1.9], [7.22, 8.08, 10.01], [8.95, 2.89, 8.12], [3.38, 12.66, 10.91], [10.83, 9.42, 9.66], [2.16, 3.48, 3.43], [5.98, 11.25, 1.46], [12.3, 1.41, 6.35], [9.91, 12.06, 2.53], [5.69, 3.76, 10.43], [8.06, 10.63, 5.2], [3.74, 2.46, 10.9], [13.39, 2.51, 0.47], [12.79, 4.66, 11.94], [11.28, 8.86, 1.26], [7.54, 7.38, 1.88], [10.15, 0.56, 0.92], [4.17, 12.26, 4.77], [3.9, 6.44, 8.15], [4.48, 3.79, 0.17], [2.48, 5.67, 11.68], [8.06, 12.93, 5.6], [5.74, 2.2, 3.56], [6.53, 5.25, 2.32], [5.31, 8.62, 4.08], [3.87, 4.71, 6.51], [4.41, 7.94, 13.72], [8.04, 7.33, 13.54], [11.74, 11.85, 7.19], [8.55, 12.53, 9.54], [6.98, 1.18, 1.85]], "Te": [[11.76, 4.26, 4.81], [8.45, 9.63, 8.5], [11.01, 5.68, 13.47], [13.56, 1.98, 2.93], [10.94, 0.78, 3.3], [10.35, 13.93, 7.54], [7.63, 5.46, 4.68]]}}, "density": {"method": "The volume that VASP's r²SCAN+rVV10 gave after the learned potential's quench.", "known_error": "It was about 4% under the measured density in 32 chalcogenide glasses and films.", "g_per_cm3": 4.78}, "thermal_conductivity": {"method": "Calculated by the harmonic theory of Allen and Feldman, in r²SCAN+rVV10 without spin, by our plane-wave PAW DFT code. That relaxed the cell's atoms again at its volume, to 0.003 eV/Å, and found its force constants by perturbation theory, at 420 eV and Γ. They were interpolated to 4×4×4 wavevectors. The long-ranged forces of the Born charges are left out in this cell, where the filled and empty levels at that k-point, which may be a defect's, lie within 0.5 eV, and the levels there are smeared by 0.05 eV. A mode's diffusivity sums its couplings to the others by the heat flux, and we gave that sum's delta function a Gaussian's standard deviation of 0.4 meV, which is four spacings of the lower half of the modes. The modes have Bose–Einstein statistics, and the structure is frozen at every temperature. Anharmonicity, the long free paths of sound waves, any electrons' heat and a film's interfaces are left out.", "known_error": "It usually reads low, and it failed its check on changes. For about 35 chalcogenide glasses and films at room temperature, it gave a median of about 0.75 of the measured value, and 0.6 to 1.15 for eight in ten. Most bulk selenides read about 0.7, as did Ge₂Sb₂Te₅, the best-measured film, while one laboratory's films and two Te-rich glasses mostly read high. It followed the changes among bulk Ge–Ga–Se glasses, but among like tellurides it did worse than assuming none. Other temperatures are unchecked, and many such glasses soften or crystallise below 600 K.", "at_300_k_w_per_m_k": 0.167, "along_x_y_and_z_at_300_k_w_per_m_k": [0.155, 0.159, 0.187], "by_temperature_w_per_m_k": {"100 K": 0.151, "150 K": 0.16, "200 K": 0.164, "250 K": 0.166, "300 K": 0.167, "400 K": 0.168, "500 K": 0.169, "600 K": 0.169}}, "run_times": ["r²SCAN+rVV10 relaxation, perturbation theory and Allen–Feldman sums in our DFT code (97 atoms): 2,609 s on 16 vCPUs (AMD EPYC)."]}